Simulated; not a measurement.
{"formula": "Mn2Mo3O8", "space_group": "P6_3mc", "property": "relaxed structure and ground state", "method": {"name": "rev-vdW-DF2", "program": "VASP 6.6.1", "in_general": "The crystal is relaxed with density functional theory in VASP, a plane-wave PAW code, using rev-vdW-DF2, a nonlocal van der Waals functional, with spin. DFT starts from a learned potential's guess (PET-MAD or PET-OMat) where that lies near the starting structure, and from the starting structure too where the guess goes far. A few collinear magnetic orders are tried wherever a moment survives, and the relaxation keeps the starting symmetry unless such an order lowers it. All this is at 0 K, for perfectly ordered crystals, without zero-point energy, spin–orbit coupling or a Hubbard U. VASP gives the energies, forces and stresses, and our own optimiser moves the atoms and the cell, with the stress corrected for the finite cutoff.", "caveats": ["This functional's exchange is a GGA's, which makes a magnetic insulator's gap far too narrow, or closes it. In our test rev-vdW-DF2 gave NiCl₂ 1.0 eV, where HSE06 gave 4.2."]}, "notes": ["This functional's exchange is a GGA's, which makes a magnetic insulator's gap far too narrow, or closes it. In our test rev-vdW-DF2 gave NiCl₂ 1.0 eV, where HSE06 gave 4.2."], "values": {"volume_Å3_per_atom": 11.36, "density_g_per_cm3": 5.91, "formation_energy_eV_per_atom": -1.94, "band_gap_eV": 0.55, "least_direct_gap_eV": 0.71, "magnetic_order": "ferrimagnetic", "net_spin_moment_μB_per_formula_unit": 0.0, "largest_atomic_spin_moment_μB": 3.87}, "structure": {"cell": {"a": 5.799, "c": 10.139}, "sites": [["Mn", "2b", "1/3", "2/3", 0], ["Mn", "2b", "1/3", "2/3", 0.4336], ["Mo", "6c", 0.1457, 0.8543, 0.7007], ["O", "2a", 0, 0, 0.0609], ["O", "2b", "1/3", "2/3", 0.8029], ["O", "6c", 0.1644, 0.8356, 0.3186], ["O", "6c", 0.4886, 0.5114, 0.5881]], "relaxed_in": "rev-vdW-DF2", "starting_structure": "a measured one from the Crystallography Open Database", "before_relaxation": {"space_group": "P6_3mc", "cell": {"a": 5.8, "c": 10.242}, "sites": [["Mn", "2b", "1/3", "2/3", 0], ["Mn", "2b", "1/3", "2/3", 0.4382], ["Mo", "6c", 0.1459, 0.8541, 0.702], ["O", "2a", 0, 0, 0.0642], ["O", "2b", "1/3", "2/3", 0.8036], ["O", "6c", 0.1646, 0.8354, 0.3166], ["O", "6c", 0.4874, 0.5126, 0.5918]]}}, "measured": ["Measured at an unlisted temperature: a = 5.800 Å and c = 10.242 Å (Abe et al., Journal of Solid State Chemistry, 2009; COD 1563739). The relaxed volume is 1.0% smaller. In the measured cell, the relaxed fractional coordinates put every atom within 0.04 Å of its measured place."], "notes_on_the_results": {"notes": ["Relaxed Mn₂Mo₃O₈: space group P6_3mc, 26 atoms in the primitive cell, 11.36 Å³ per atom, 5.91 g/cm³", "Neighbours: Mn1 has 4 O at 2.00 Å [MnO₄ tetrahedron, angles 102 to 117°]. Mn2 has 6 O (3 at 2.06 and 3 at 2.21 Å) [MnO₆ octahedron, angles 75 to 96°]. Mo has 6 O at 1.97 to 2.15 Å and 2 Mo at 2.54 Å [MoO₆ octahedron, angles 78 to 101°]. O1 has 3 Mo at 2.04 Å. O2 has 1 Mn at 2.00 Å and 3 Mo at 2.15 Å. O3 has 2 Mo at 1.97 Å and 1 Mn at 2.06 Å. O4 has 2 Mn at 2.00 and 2.21 Å and 2 Mo at 2.08 Å. The shortest Mn–Mo distance is 3.30 Å and Mn–Mn 3.42 Å.", "DFT ends in this structure from the starting structure.", "Formation energy: −1.940 eV per atom, from antiferromagnetic γ-Mn (space group I4/mmm, not its usual form), bcc Mo (space group Im-3m) and O₂ molecules.", "Magnetism: ferrimagnetic, with no net moment. Spins are opposed in all of the Mn1–Mn2 pairs at 3.42 Å and in all at 4.40 Å. The moments within atomic spheres, whose radii are about 0.4 of each atom's shortest bond and so grow with it, are Mn1 3.76, Mn2 −3.87, O2 0.04 μB.", "This is the lowest state found from 11 collinear starts. On the structure relaxed from parallel spins, rougher runs with fewer k-points give the states these energies in meV per Mn, by the share of Mn1–Mn2 pairs that are opposed: this order (all at 3.42 Å and all at 4.38 Å), −39; all at 3.42 Å and none at 4.38 Å, −36; 2/3 at 3.42 Å and none at 4.38 Å, −33; 2/3 at 3.42 Å and all at 4.38 Å, −32; parallel, 0. With each relaxed and with the full k-points, this state lies 42 meV per Mn below parallel spins. The list leaves out further states, from −24 up.", "Band gap (rev-vdW-DF2): 0.55 eV, from the top of the valence bands at M in the spin of the negative moments to the bottom of the conduction bands at M in the other. The least direct gap within one spin is 0.71 eV, at M."]}, "run_times": {"this_calculation": ["VASP, rev-vdW-DF2 single point, 47 runs (spin-polarised): from 1.7 min (26 atoms, 48 k-points, light settings) to 3.8 h (52 atoms, 54 k-points, light settings) on 32 vCPUs, summing to 15 h.", "The learned potential PET-OMat, finite-difference Hessian to precondition DFT's relaxation, 14 runs (26 atoms): 9 to 16 s each on 4 vCPUs, summing to 2.8 min.", "VASP, rev-vdW-DF2 relaxation, 14 runs (26 atoms, spin-polarised): from 8.8 min (75 k-points, 3 steps) to 72 min (75 k-points, 16 steps) on 32 vCPUs, summing to 5.5 h.", "VASP, rev-vdW-DF2 single point with band energies (26 atoms, 75 k-points, bands at 97 k-points, spin-polarised): 24 min on 32 vCPUs (AMD EPYC).", "Together these used 674 vCPU-hours."]}}